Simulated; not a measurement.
{"subject": "A step of wet etching: the Si–Si bond of SiH₂(OH)–SiH(SiH₃)₂, attacked in water by peracetic acid, as an oxidant, with 3 further water molecules", "context": "The cluster is a free molecule that stands for one site of silicon, with no lattice to hold it. The etchant is met in mixtures of HF, H₂O₂ and acetic acid. Clusters and etchants are crossed systematically, so this needn't be a workable etch, and one step's rate isn't a film's etch rate.", "cluster_smiles": "O[SiH2:1][SiH:2]([SiH3])[SiH3]", "etchant_smiles": "[OH:3][O:4]C(C)=O", "numbered_atoms": "1 is the centre, 2 leaves it, and 3 or an atom like it attacks, and parts from 4. Protons on N, O, S and halogens are free to move, so the names are of the starting forms.", "total_charge": 0, "method": {"search": "A learned potential (OrbMol-v2), with a correction for the solvent that we fitted to DFT, searched at random for the complexes, intermediates and saddles, with protons passing directly or by way of the other molecules. It kept only paths on which the named etchant breaks the named bond, though a water may bind the centre too, and which leave the cluster's other bonds whole. So an attack by another of the molecules, on another bond or on a capping group may be faster. Most of that search ran on a quicker network that we taught to copy the potential, which then refined the lowest. All structures are closed shells, so no path by way of radicals, or of the solid's own electrons and holes, was searched.", "structures_and_vibrations": "B3LYP-D4 in PySCF, in a C-PCM continuum of water with SMD's radii (but at least 2 Å for metals), then converged the lowest candidates, followed each saddle downhill to both its ends by relaxations in short steps, and gave the vibrations, by differences of its forces. Its basis is def2-SVP on H to F, and def2-TZVP on heavier atoms without the main groups' f functions, with diffuse functions on N, chalcogens and halogens. Every structure, vibration and energy here is from DFT or beyond. ", "energies": "Final energies are single points by PySCF, in the def2-TZVPD basis with density fitting, in SMD's continuum of water at 25 °C, with SMD18's radii for Br and I and at least 2 Å for each metal. Elements past Kr have def2's scalar-relativistic core potentials, and there is no other relativity, no spin–orbit coupling and no counterpoise correction. The second continuum is C-PCM, with 1.2 times the van der Waals radii (1.32 Å for H, and at least 2.4 Å for metals) and no surface tensions. The values in a vacuum are on the same structures. There most ions with two or more negative charges don't bind their last electrons, which only the basis holds in. CCSD(T) is a composite estimate of its basis limit in a vacuum, with ωB97M-V's solvation energy added: Hartree–Fock in quadruple zeta, MP2's correlation extrapolated from triple and quadruple zeta (both by PySCF), and Psi4's DLPNO-CCSD(T) less its local MP2 in triple zeta, with its normal cut-offs, but for a tight one on pairs and looser ones on triples. The bases are jun-cc-pV(n+d)Z for H, B to F and Al to Cl, cc-pwCVnZ for the d block, and aug-cc-pwCVnZ less its highest diffuse shell for the heavier p block, with core potentials from Cu on. The d block's outer cores and the heavier p block's d shells are correlated, and other cores are frozen. On 14 small reactions of ours, the local approximation was 0.014 eV (0.6% of their mean size) from canonical CCSD(T) on average, and at most 0.04 eV (3%), and bound every complex a little too weakly.", "charges_and_bond_orders": "Charges, Wiberg's bond orders (both in intrinsic atomic orbitals) and frontier levels are ωB97M-V's in SMD. Atoms are numbered by their lines in that point's own structure, and angles are in degrees.", "free_energies": "A free energy adds to each method's energy the zero-point and thermal terms of a rigid rotor and harmonic oscillator, with Grimme's free-rotor entropy for soft modes, at 1 mol/L. Each state is the lowest arrangement that was found for it, with no symmetry number or entropy of conformers, so values are for one bond. Changes of conformer and of hydrogen bonds, the moves of protons away from an intermediate's centre or within the reactants' and products' complexes, and a metal's uptake of water are all taken to be fast.", "barriers_and_rates": "The barrier is the largest rise in free energy along the path, from the separate reactants, their complex, or any intermediate that is reached before that rise's top. B3LYP-D4, with estimated thermal terms, judges which minima off the path are so reached. But where such a minimum seemed deep enough to raise the barrier, and its way in lay within about 30 kJ/mol of that top, ωB97M-V at 25 °C settles it for all methods. Every method's barrier is along the path that is lowest by ωB97M-V, which needn't be its own lowest. Rates are Eyring's, with no tunnelling or recrossing. The continuum is that of pure water at 25 °C at every temperature, which is a rough stand-in for a hot or concentrated bath, and its own entropy is counted in the energy. Bringing molecules together costs a gas's entropy here, so a barrier from the separate reactants probably grows too fast with temperature, by roughly 15 kJ/mol in 100 K, and these rates give no reliable activation energy."}, "known_errors": "These calculations missed their check against measurements, in every method. On 31 measured rates of molecules in water, ωB97M-V's barriers are 13 kJ/mol (17%) off on average, which is over a hundredfold in rate. It orders 49 of 53 clearly different pairs of molecules' rates rightly, but its differences are about as far off as the measured ones are large. Against 19 etch rates of Si, Ge and their compounds, each taken as one site's barrier, it's 27 kJ/mol (30%) off, and orders only 16 of 21 clear pairs rightly, so it doesn't predict selectivities. Its 22 activation energies are 30 kJ/mol (51%) too low on average. No molecule tested an oxidation, fluoride's attack on Si, or any bond of Si or Ge but Si–O, and nothing tested HfO₂, ZrO₂, a low-k film or any III–V compound but AlN. For Si–Si and Si–H bonds, ωB97M-V's barriers are 4 kJ/mol (5%) off on average against five etch rates of silicon, in baths with no oxidant. In our oxidations by peroxides, ωB97M-V is on average 14 kJ/mol (about 12% of the barrier) above CCSD(T) at 100 highest saddles whose O–O is over 1.7 Å, by up to 49, but on average level with it at 292 shorter ones. So a barrier with a long O–O is probably too high, and its choice between two mechanisms with unlike O–O lengths is unreliable. The products' complex is the lowest oxidised form that was found, which may lie further steps beyond the last saddle. In our own tests, three new searches in place of the one, with an earlier and less thorough way of following them up, moved 102 barriers by 4 kJ/mol (6%) on average, 13 of them by over 10, and by at most 26. Converging and vibrating the structures again in a triple-zeta basis on every atom moved 21 smaller cases' barriers by 1.2 kJ/mol (1.4%) on average, and by at most 4. The forces leave out the grid's response. Adding it, on a finer grid, moved 34 structures' free energies by 0.3 kJ/mol on average (0.4% of a typical barrier), and by at most 3.", "separate_reactants": {"about": "The zero of every level is the cluster alone at 1 mol/L, and the etchant together with its waters at 1 mol/L, each in the continuum.", "cluster": {"centre": "Si2", "centre's_charge": 0.9, "centre's_neighbours": [{"atoms": "Si2–Si3", "group": "SiH(Si)(Si), which leaves", "length_ang": 2.35, "bond_order": 0.95, "charge": -0.05}, {"atoms": "Si2–O1", "group": "OH", "length_ang": 1.669, "bond_order": 0.75, "charge": -0.91, "hydrogen_bonds_accepted": 0, "angle_from_the_leaving_atom": 111}, {"atoms": "Si2–H7", "group": "H", "length_ang": 1.483, "bond_order": 0.93, "charge": -0.15, "angle_from_the_leaving_atom": 112}, {"atoms": "Si2–H8", "group": "H", "length_ang": 1.489, "bond_order": 0.9, "charge": -0.17, "angle_from_the_leaving_atom": 111}], "highest_filled_eV": -9.493, "lowest_empty_eV": 0.696}, "etchant_with_its_waters": {"molecules": "C₂H₄O₃ + 3 H₂O", "highest_filled_eV": -11.032}}, "mechanism": "oxidation in several steps", "lowest_path_found": [{"point": "the reactants' complex", "molecules": "Si₄H₁₀O + C₂H₄O₃ + 3 H₂O", "free_energy_at_25_C_kJ_per_mol": {"ωB97M-V": 23.2, "PBE0-D3(BJ)": 18.1, "r²SCAN-D4": 19.2, "LC-ωPBE-D3(BJ)": 22.2, "ωB97M-V in C-PCM": 31.0}, "energy_without_thermal_terms_by_ωB97M-V_kJ_per_mol": -39.2, "centre": "Si2", "centre's_charge": 0.89, "centre's_neighbours": [{"atoms": "Si2–Si3", "group": "SiH(Si)(Si), which leaves", "length_ang": 2.352, "bond_order": 0.94, "charge": -0.05}, {"atoms": "Si2–O1", "group": "OH", "length_ang": 1.664, "bond_order": 0.75, "charge": -0.9, "hydrogen_bonds_accepted": 1, "angle_from_the_leaving_atom": 111}, {"atoms": "Si2–H15", "group": "H", "length_ang": 1.489, "bond_order": 0.92, "charge": -0.16, "angle_from_the_leaving_atom": 110}, {"atoms": "Si2–H16", "group": "H", "length_ang": 1.485, "bond_order": 0.93, "charge": -0.15, "angle_from_the_leaving_atom": 111}]}, {"point": "saddle 1", "what": "Between the two ends of its descents, Si2–O6 forms and H28 moves from O6 to O11.", "unstable_mode_per_cm": "146i", "that_mode_mostly_changes": ["O6–H28", "Si2–O6", "O11–H28"], "free_energy_at_25_C_kJ_per_mol": {"ωB97M-V": 66.7, "PBE0-D3(BJ)": 66.6, "r²SCAN-D4": 57.0, "LC-ωPBE-D3(BJ)": 71.1, "ωB97M-V in C-PCM": 77.4}, "energy_without_thermal_terms_by_ωB97M-V_kJ_per_mol": 4.2, "note": "By ωB97M-V, with the thermal terms, it lies under a neighbouring minimum, and so is no barrier from that side.", "centre": "Si2", "centre's_charge": 0.9, "centre's_neighbours": [{"atoms": "Si2–Si3", "group": "SiH(Si)(Si), which leaves", "length_ang": 2.349, "bond_order": 0.93, "charge": -0.04}, {"atoms": "Si2–O1", "group": "OH", "length_ang": 1.7, "bond_order": 0.69, "charge": -0.87, "hydrogen_bonds_accepted": 1, "angle_from_the_leaving_atom": 117}, {"atoms": "Si2–O6", "group": "O(O)", "length_ang": 2.205, "bond_order": 0.21, "charge": -0.48, "hydrogen_bonds_accepted": 1, "angle_from_the_leaving_atom": 86}, {"atoms": "Si2–H15", "group": "H", "length_ang": 1.487, "bond_order": 0.89, "charge": -0.18, "angle_from_the_leaving_atom": 119}, {"atoms": "Si2–H16", "group": "H", "length_ang": 1.519, "bond_order": 0.84, "charge": -0.24, "angle_from_the_leaving_atom": 99}], "other_changing_bonds": [{"atoms": "O6–H28", "length_ang": 1.354, "bond_order": 0.3}, {"atoms": "O11–H28", "length_ang": 1.103, "bond_order": 0.54}]}, {"point": "intermediate 1", "what": "an adduct", "molecules": "Si₄C₂H₁₃O₄⁻ + H₃O⁺ + 2 H₂O", "free_energy_at_25_C_kJ_per_mol": {"ωB97M-V": 68.5, "PBE0-D3(BJ)": 66.1, "r²SCAN-D4": 51.3, "LC-ωPBE-D3(BJ)": 76.5, "ωB97M-V in C-PCM": 78.1}, "energy_without_thermal_terms_by_ωB97M-V_kJ_per_mol": -3.1, "centre": "Si2", "centre's_charge": 0.96, "centre's_neighbours": [{"atoms": "Si2–Si3", "group": "SiH(Si)(Si), which leaves", "length_ang": 2.382, "bond_order": 0.86, "charge": -0.06}, {"atoms": "Si2–O1", "group": "OH", "length_ang": 1.728, "bond_order": 0.63, "charge": -0.84, "hydrogen_bonds_accepted": 1, "angle_from_the_leaving_atom": 123}, {"atoms": "Si2–O6", "group": "O(O)", "length_ang": 1.87, "bond_order": 0.4, "charge": -0.53, "hydrogen_bonds_accepted": 1, "angle_from_the_leaving_atom": 82}, {"atoms": "Si2–H15", "group": "H", "length_ang": 1.542, "bond_order": 0.78, "charge": -0.28, "angle_from_the_leaving_atom": 91}, {"atoms": "Si2–H16", "group": "H", "length_ang": 1.493, "bond_order": 0.87, "charge": -0.2, "angle_from_the_leaving_atom": 120}]}, {"point": "saddle 2", "what": "Between the two ends of its descents, H32 moves from O13 to O1.", "unstable_mode_per_cm": "304i", "that_mode_mostly_changes": ["O13–H32", "O1–H32"], "free_energy_at_25_C_kJ_per_mol": {"ωB97M-V": 67.4, "PBE0-D3(BJ)": 66.6, "r²SCAN-D4": 56.1, "LC-ωPBE-D3(BJ)": 70.4, "ωB97M-V in C-PCM": 75.7}, "energy_without_thermal_terms_by_ωB97M-V_kJ_per_mol": 11.1, "note": "By ωB97M-V, with the thermal terms, it lies under a neighbouring minimum, and so is no barrier from that side.", "centre": "Si2", "centre's_charge": 0.93, "centre's_neighbours": [{"atoms": "Si2–Si3", "group": "SiH(Si)(Si), which leaves", "length_ang": 2.362, "bond_order": 0.91, "charge": -0.05}, {"atoms": "Si2–O1", "group": "OH₂", "length_ang": 1.783, "bond_order": 0.54, "charge": -0.74, "hydrogen_bonds_accepted": 0, "angle_from_the_leaving_atom": 117}, {"atoms": "Si2–O6", "group": "O(O)", "length_ang": 1.849, "bond_order": 0.43, "charge": -0.55, "hydrogen_bonds_accepted": 0, "angle_from_the_leaving_atom": 94}, {"atoms": "Si2–H15", "group": "H", "length_ang": 1.497, "bond_order": 0.86, "charge": -0.19, "angle_from_the_leaving_atom": 120}, {"atoms": "Si2–H16", "group": "H", "length_ang": 1.534, "bond_order": 0.79, "charge": -0.27, "angle_from_the_leaving_atom": 95}], "other_changing_bonds": [{"atoms": "O1–H32", "length_ang": 1.155, "bond_order": 0.46}, {"atoms": "O13–H32", "length_ang": 1.261, "bond_order": 0.37}]}, {"point": "intermediate 2", "what": "an adduct", "molecules": "Si₄C₂H₁₄O₄ + 3 H₂O", "free_energy_at_25_C_kJ_per_mol": {"ωB97M-V": 30.8, "PBE0-D3(BJ)": 34.0, "r²SCAN-D4": 33.4, "LC-ωPBE-D3(BJ)": 32.4, "ωB97M-V in C-PCM": 40.7}, "energy_without_thermal_terms_by_ωB97M-V_kJ_per_mol": -31.6, "centre": "Si2", "centre's_charge": 0.86, "centre's_neighbours": [{"atoms": "Si2–Si3", "group": "SiH(Si)(Si), which leaves", "length_ang": 2.358, "bond_order": 0.94, "charge": -0.05}, {"atoms": "Si2–O1", "group": "OH₂", "length_ang": 2.04, "bond_order": 0.33, "charge": -0.73, "hydrogen_bonds_accepted": 0, "angle_from_the_leaving_atom": 92}, {"atoms": "Si2–O6", "group": "O(O)", "length_ang": 1.814, "bond_order": 0.5, "charge": -0.55, "hydrogen_bonds_accepted": 0, "angle_from_the_leaving_atom": 97}, {"atoms": "Si2–H15", "group": "H", "length_ang": 1.481, "bond_order": 0.91, "charge": -0.17, "angle_from_the_leaving_atom": 117}, {"atoms": "Si2–H16", "group": "H", "length_ang": 1.481, "bond_order": 0.91, "charge": -0.16, "angle_from_the_leaving_atom": 120}]}, {"point": "saddle 3", "what": "Between the two ends of its descents, Si3–O6 forms, Si2–Si3 breaks, O6–O7 breaks, H30 moves from O1 to O12 and H33 moves from O12 to O7.", "unstable_mode_per_cm": "426i", "that_mode_mostly_changes": ["O6–O7", "Si3–O6"], "free_energy_at_25_C_kJ_per_mol": {"ωB97M-V": 80.7, "PBE0-D3(BJ)": 72.8, "r²SCAN-D4": 41.7, "LC-ωPBE-D3(BJ)": 99.8, "ωB97M-V in C-PCM": 89.3}, "energy_without_thermal_terms_by_ωB97M-V_kJ_per_mol": 27.4, "centre": "Si2", "centre's_charge": 1.0, "centre's_neighbours": [{"atoms": "Si2–Si3", "group": "SiH(Si)(Si), which leaves", "length_ang": 2.431, "bond_order": 0.75, "charge": -0.02}, {"atoms": "Si2–O1", "group": "OH₂", "length_ang": 1.786, "bond_order": 0.53, "charge": -0.71, "hydrogen_bonds_accepted": 0, "angle_from_the_leaving_atom": 136}, {"atoms": "Si2–O6", "group": "O(O)", "length_ang": 1.757, "bond_order": 0.54, "charge": -0.55, "hydrogen_bonds_accepted": 1, "angle_from_the_leaving_atom": 76}, {"atoms": "Si2–H15", "group": "H", "length_ang": 1.485, "bond_order": 0.89, "charge": -0.19, "angle_from_the_leaving_atom": 114}, {"atoms": "Si2–H16", "group": "H", "length_ang": 1.518, "bond_order": 0.79, "charge": -0.24, "angle_from_the_leaving_atom": 89}], "other_changing_bonds": [{"atoms": "O1–H30", "length_ang": 1.038, "bond_order": 0.62}, {"atoms": "Si3–O6", "length_ang": 2.643, "bond_order": 0.13}, {"atoms": "O6–O7", "length_ang": 1.607, "bond_order": 0.78}, {"atoms": "O12–H30", "length_ang": 1.507, "bond_order": 0.2}], "other_imaginary_modes_counted_as_real_per_cm": ["23i"]}, {"point": "the products' complex", "molecules": "Si₄H₁₀O₂ + C₂H₄O₂ + 3 H₂O", "free_energy_at_25_C_kJ_per_mol": {"ωB97M-V": -497.2, "PBE0-D3(BJ)": -474.3, "r²SCAN-D4": -481.8, "LC-ωPBE-D3(BJ)": -487.8, "ωB97M-V in C-PCM": -493.5}, "energy_without_thermal_terms_by_ωB97M-V_kJ_per_mol": -564.3, "centre": "Si2", "centre's_charge": 1.37, "centre's_neighbours": [{"atoms": "Si2–Si3", "group": "SiH(O)(Si)(Si), which leaves", "length_ang": 3.144, "bond_order": 0, "charge": 0.67}, {"atoms": "Si2–O1", "group": "OH", "length_ang": 1.644, "bond_order": 0.78, "charge": -0.91, "hydrogen_bonds_accepted": 1}, {"atoms": "Si2–O6", "group": "O(Si)", "length_ang": 1.64, "bond_order": 0.73, "charge": -1.0, "hydrogen_bonds_accepted": 0}, {"atoms": "Si2–H15", "group": "H", "length_ang": 1.479, "bond_order": 0.88, "charge": -0.2}, {"atoms": "Si2–H16", "group": "H", "length_ang": 1.477, "bond_order": 0.88, "charge": -0.19}]}], "barrier": {"at_25_C_kJ_per_mol": {"ωB97M-V": 80.7, "PBE0-D3(BJ)": 72.8, "r²SCAN-D4": 57.0, "LC-ωPBE-D3(BJ)": 99.8, "ωB97M-V in C-PCM": 89.3}, "range_over_the_methods_kJ_per_mol": 42.8, "that_range_as_percent_of_ωB97M-V's_barrier": 53, "by_ωB97M-V_it_runs": "from the separate reactants to saddle 3", "its_parts_by_ωB97M-V_kJ_per_mol": {"energy_in_a_vacuum": 50.3, "the_continuum": -22.9, "zero_point_energy": 0.9, "thermal_enthalpy": 1.5, "minus_T_times_entropy": 50.9}, "the_same_rise_by_the_structures'_B3LYP-D4_kJ_per_mol": 72.7}, "rates": [{"celsius": 25, "barrier_by_ωB97M-V_kJ_per_mol": 80.7, "log10_of_the_rate_per_second_with_1_mol_per_L_of_etchant": {"ωB97M-V": -1.3, "PBE0-D3(BJ)": 0.0, "r²SCAN-D4": 2.8, "LC-ωPBE-D3(BJ)": -4.7, "ωB97M-V in C-PCM": -2.9}, "log10_of_the_dilute_rate_constant_from_the_separate_reactants_by_ωB97M-V_L_per_mol_s": -1.3}, {"celsius": 80, "barrier_by_ωB97M-V_kJ_per_mol": 90.6, "log10_of_the_rate_per_second_with_1_mol_per_L_of_etchant": {"ωB97M-V": -0.5, "PBE0-D3(BJ)": 0.6, "r²SCAN-D4": 2.7, "LC-ωPBE-D3(BJ)": -3.4, "ωB97M-V in C-PCM": -1.8}}], "another_path": {"mechanism": "oxidation in several steps", "points": ["the reactants' complex", "saddle 1", "intermediate 1", {"point": "saddle 4", "what": "Between the two ends of its descents, Si3–O6 forms, Si2–Si3 breaks and O6–O7 breaks.", "unstable_mode_per_cm": "420i", "that_mode_mostly_changes": ["O6–O7", "Si3–O6"], "free_energy_at_25_C_kJ_per_mol": {"ωB97M-V": 82.7, "PBE0-D3(BJ)": 72.8, "r²SCAN-D4": 42.5, "LC-ωPBE-D3(BJ)": 101.3, "ωB97M-V in C-PCM": 92.4}, "energy_without_thermal_terms_by_ωB97M-V_kJ_per_mol": 12.6, "centre": "Si2", "centre's_charge": 1.02, "centre's_neighbours": [{"atoms": "Si2–Si3", "group": "SiH(Si)(Si), which leaves", "length_ang": 2.433, "bond_order": 0.74, "charge": -0.04}, {"atoms": "Si2–O1", "group": "OH", "length_ang": 1.723, "bond_order": 0.63, "charge": -0.85, "hydrogen_bonds_accepted": 1, "angle_from_the_leaving_atom": 128}, {"atoms": "Si2–O6", "group": "O(O)", "length_ang": 1.785, "bond_order": 0.49, "charge": -0.54, "hydrogen_bonds_accepted": 1, "angle_from_the_leaving_atom": 76}, {"atoms": "Si2–H15", "group": "H", "length_ang": 1.533, "bond_order": 0.77, "charge": -0.26, "angle_from_the_leaving_atom": 87}, {"atoms": "Si2–H16", "group": "H", "length_ang": 1.491, "bond_order": 0.87, "charge": -0.21, "angle_from_the_leaving_atom": 118}], "other_changing_bonds": [{"atoms": "Si3–O6", "length_ang": 2.654, "bond_order": 0.13}, {"atoms": "O6–O7", "length_ang": 1.593, "bond_order": 0.79}]}, "the products' complex"], "barrier_at_25_C_kJ_per_mol": {"ωB97M-V": 82.7, "PBE0-D3(BJ)": 72.8, "r²SCAN-D4": 57.0, "LC-ωPBE-D3(BJ)": 101.3, "ωB97M-V in C-PCM": 92.4}}, "net_reaction": {"about": "That bond's reaction with the neutral reagent, between separate molecules in the continuum with no explicit water, each at 1 mol/L but for water, which is pure. The path's own products may differ from these, as by taking up water. Against eight measured equilibria, ωB97M-V's net reactions are 28 kJ/mol (109%) too favourable for the four in which HF replaces a borate's OH, and 6 (47%) off on average for the rest.", "smiles": "CC(=O)OO + O[SiH2][SiH]([SiH3])[SiH3] >> CC(=O)O + O[SiH2]O[SiH]([SiH3])[SiH3]", "free_energy_at_25_C_kJ_per_mol": {"ωB97M-V": -514.6, "PBE0-D3(BJ)": -485.3, "r²SCAN-D4": -492.4, "LC-ωPBE-D3(BJ)": -504.2, "CCSD(T)": -520.0, "ωB97M-V in C-PCM": -514.8}, "energy_without_thermal_terms_by_ωB97M-V_kJ_per_mol": -522.7}, "other_saddles_or_held_points": {"about": "These are the structures' own B3LYP-D4 energies, with no thermal terms, above the reactants' complex. None is on the paths above.", "list": [{"between": ["the reactants' complex", "intermediate 2"], "is_a_saddle": true, "energy_kJ_per_mol": 64.6, "changing_bonds_ang": ["O–H 1.56", "Si–O 1.97", "O–H 1.56", "O–H 1.02", "O–H 1.19", "O–H 1.23", "O–H 1.02"]}, {"between": ["the reactants' complex", "the products' complex"], "is_a_saddle": true, "energy_kJ_per_mol": 67.0, "changing_bonds_ang": ["Si–Si 2.44", "Si–O 1.84", "Si–O 2.68", "O–O 1.59"]}]}, "starts_in_the_search": 7671, "series": ["SiH₂(OH) bound to a larger piece of Si or SiGe, in which what changes is the group that leaves", "SiH₂(OH)–SiH(SiH₃)₂ with each etchant"], "structures_ang": {"the separate cluster": ["O -2.489 -0.403 0.889", "Si -1.088 -1.199 1.327", "Si 0.776 -0.273 0.235", "Si 0.609 -0.660 -2.073", "Si 0.843 2.036 0.646", "H -2.704 -0.329 -0.053", "H -1.002 -1.022 2.797", "H -1.198 -2.654 1.030", "H 2.016 -0.917 0.757", "H 1.746 -0.039 -2.804", "H 0.600 -2.118 -2.365", "H -0.656 -0.070 -2.585", "H -0.385 2.672 0.101", "H 0.909 2.314 2.106", "H 2.024 2.662 -0.007"], "the reactants' complex": ["O -2.619 1.020 0.151", "Si -3.193 -0.294 -0.693", "Si -1.446 -1.780 -1.214", "Si -0.167 -0.909 -2.980", "Si -0.150 -2.226 0.692", "O 1.502 2.167 0.402", "O 1.928 0.987 -0.292", "C 2.998 0.413 0.295", "C 3.420 -0.807 -0.469", "O 3.524 0.850 1.296", "O -0.706 2.687 -0.833", "O -1.916 0.545 2.644", "O 0.612 1.473 2.996", "H -0.610 2.476 -1.775", "H -4.244 -0.989 0.100", "H -3.811 0.249 -1.929", "H -2.038 -3.072 -1.675", "H -0.942 -1.004 -4.247", "H 1.107 -1.656 -3.156", "H 0.156 0.521 -2.741", "H -0.999 -2.821 1.758", "H 0.932 -3.191 0.365", "H 0.468 -0.987 1.219", "H -2.349 0.866 1.107", "H 3.442 -1.659 0.226", "H 4.443 -0.642 -0.843", "H 2.750 -1.025 -1.308", "H -1.417 2.079 -0.504", "H 0.633 2.361 -0.102", "H -0.994 0.878 2.804", "H -2.474 1.019 3.279", "H 0.962 1.696 2.106", "H 1.199 0.773 3.321"], "saddle 1": ["O 1.701 1.791 0.537", "Si 2.383 0.234 0.575", "Si 2.338 -0.998 -1.425", "Si 0.974 -2.904 -1.436", "Si 1.687 0.416 -3.182", "O 0.280 -0.378 0.824", "O -0.581 0.186 -0.179", "C -1.770 -0.419 -0.291", "C -2.563 0.164 -1.421", "O -2.138 -1.330 0.432", "O -0.614 0.487 2.941", "O -0.136 2.925 2.201", "O -3.112 -0.305 2.901", "H 2.369 2.476 0.381", "H 2.338 -0.505 1.864", "H 3.840 0.665 0.562", "H 3.733 -1.434 -1.741", "H -0.445 -2.548 -1.694", "H 1.399 -3.843 -2.511", "H 1.043 -3.638 -0.144", "H 1.913 -0.224 -4.508", "H 2.467 1.684 -3.156", "H 0.246 0.763 -3.084", "H -3.014 -0.829 2.081", "H -3.602 0.308 -1.092", "H -2.561 -0.568 -2.245", "H -2.137 1.109 -1.780", "H -0.218 0.058 2.005", "H -1.588 0.226 3.005", "H -0.850 3.320 1.678", "H 0.514 2.575 1.538", "H -3.343 -0.948 3.590", "H -0.555 1.485 2.774"], "intermediate 1": ["O -2.318 -0.122 0.432", "Si -1.465 -1.483 -0.206", "Si -0.347 -1.461 -2.308", "Si -1.192 0.379 -3.495", "Si 1.994 -1.369 -2.397", "O 0.123 -0.679 0.366", "O 0.083 -0.341 1.796", "C 1.274 -0.342 2.402", "C 2.474 -0.826 1.659", "O 1.278 0.079 3.555", "O 0.693 1.958 -0.166", "O -1.476 2.149 1.201", "O -0.749 2.052 3.682", "H -3.268 -0.146 0.245", "H -2.746 -2.022 -0.876", "H -1.265 -2.618 0.744", "H -0.787 -2.680 -3.055", "H -2.677 0.437 -3.411", "H -0.823 0.352 -4.938", "H -0.662 1.648 -2.923", "H 2.612 -2.430 -1.555", "H 2.488 -0.054 -1.908", "H 2.504 -1.551 -3.785", "H -1.476 1.803 4.274", "H 2.681 -0.143 0.821", "H 3.332 -0.854 2.339", "H 2.282 -1.818 1.227", "H 0.595 2.235 -1.090", "H 0.600 0.974 -0.175", "H -1.855 1.225 0.930", "H -0.607 2.215 0.662", "H -0.087 1.328 3.763", "H -1.214 2.103 2.190"], "saddle 2": ["O 1.568 1.185 1.272", "Si 1.683 -0.586 1.097", "Si 2.246 -1.437 -1.033", "Si 0.619 -2.812 -2.015", "Si 2.704 0.346 -2.488", "O -0.130 -0.526 0.739", "O -0.404 0.246 -0.451", "C -1.680 0.183 -0.831", "C -1.915 0.985 -2.076", "O -2.538 -0.442 -0.227", "O -1.816 1.370 3.506", "O -2.615 -1.023 2.498", "O -0.393 2.543 1.654", "H 2.371 1.645 1.563", "H 1.213 -1.513 2.175", "H 3.131 -0.474 1.589", "H 3.512 -2.224 -0.925", "H -0.579 -2.028 -2.414", "H 1.135 -3.494 -3.235", "H 0.172 -3.872 -1.069", "H 1.454 1.061 -2.858", "H 3.355 -0.111 -3.748", "H 3.617 1.332 -1.846", "H -0.933 2.578 0.847", "H -0.980 1.368 -2.500", "H -2.581 1.825 -1.823", "H -2.433 0.349 -2.809", "H -1.264 1.190 4.282", "H -2.115 0.478 3.184", "H -2.498 -0.883 1.531", "H -3.565 -1.174 2.617", "H 0.620 1.824 1.435", "H -0.960 2.089 2.360"], "intermediate 2": ["O 2.529 0.744 0.446", "Si 0.901 1.312 -0.644", "Si -0.188 -0.735 -0.215", "Si -1.409 -1.446 -2.089", "Si -1.658 -0.544 1.603", "O -0.343 1.992 -1.775", "O -1.592 2.107 -1.063", "C -2.647 2.280 -1.881", "C -3.921 2.322 -1.089", "O -2.554 2.364 -3.089", "O 3.694 -1.618 -0.228", "O 2.159 0.141 3.009", "O 2.994 -2.389 2.388", "H 2.363 0.594 1.425", "H 0.782 2.376 0.379", "H 1.861 1.423 -1.765", "H 0.794 -1.802 0.129", "H -2.637 -0.628 -2.265", "H -0.601 -1.341 -3.334", "H -1.828 -2.866 -1.935", "H -2.795 0.352 1.273", "H -0.960 0.018 2.793", "H -2.212 -1.871 1.992", "H 4.637 -1.636 -0.459", "H -3.738 2.516 -0.025", "H -4.582 3.090 -1.515", "H -4.414 1.342 -1.194", "H 2.992 -0.077 0.135", "H 3.244 -2.084 -0.951", "H 2.286 -3.050 2.348", "H 1.221 0.151 3.254", "H 3.235 -2.219 1.450", "H 2.389 -0.816 2.891"], "saddle 3": ["O 0.581 -0.560 -1.964", "Si -0.904 -0.069 -1.101", "Si -2.166 -0.889 0.809", "Si -1.787 -0.228 3.023", "Si -4.336 -0.185 0.241", "O 0.037 0.474 0.280", "O 1.245 1.456 -0.120", "C 1.736 2.089 0.934", "C 2.896 2.974 0.545", "O 1.328 1.962 2.078", "O 0.457 -2.103 -4.038", "O 2.894 -0.999 -1.010", "O 1.807 -1.406 1.429", "H 0.495 -1.165 -2.776", "H -1.357 1.248 -1.615", "H -1.686 -1.021 -1.988", "H -2.146 -2.382 0.732", "H -1.862 1.254 3.124", "H -0.455 -0.663 3.517", "H -2.815 -0.795 3.940", "H -4.613 -0.390 -1.207", "H -4.483 1.267 0.533", "H -5.378 -0.914 1.014", "H 2.229 -1.022 2.212", "H 3.819 2.491 0.904", "H 2.790 3.941 1.059", "H 2.965 3.123 -0.539", "H 0.044 -2.957 -3.829", "H -0.094 -1.728 -4.744", "H 1.531 -0.665 -1.559", "H 2.671 -1.170 -0.057", "H 1.106 -0.765 1.180", "H 3.451 -0.206 -1.005"], "the products' complex": ["O 1.999 -1.614 -0.291", "Si 1.958 -0.480 0.898", "Si -1.012 0.118 1.738", "Si -1.193 -1.856 3.012", "Si -1.329 2.007 3.099", "O 0.480 0.221 1.014", "O -0.835 1.029 -2.011", "C 0.150 1.853 -1.706", "C -0.298 3.087 -0.980", "O 1.323 1.651 -2.015", "O 2.327 -0.773 -2.792", "O -0.315 -2.978 -1.049", "O -0.374 -1.300 -3.168", "H 0.481 -2.560 -0.648", "H 2.239 -1.196 2.162", "H 2.938 0.590 0.624", "H -2.043 0.088 0.667", "H -0.912 -3.054 2.175", "H -0.240 -1.845 4.152", "H -2.576 -1.962 3.550", "H -1.213 3.269 2.322", "H -0.307 2.024 4.181", "H -2.677 1.954 3.725", "H 2.046 0.155 -2.607", "H 0.520 3.481 -0.364", "H -0.564 3.847 -1.734", "H -1.187 2.891 -0.368", "H 2.172 -1.319 -1.236", "H 1.510 -1.153 -3.175", "H -1.019 -1.543 -3.849", "H -1.024 -2.852 -0.400", "H -0.551 0.188 -2.493", "H -0.471 -1.966 -2.435"], "saddle 4": ["O -2.431 -0.140 0.524", "Si -1.587 -1.458 -0.195", "Si -0.287 -1.453 -2.251", "Si -1.132 0.337 -3.514", "Si 2.052 -1.384 -2.357", "O -0.009 -0.788 0.303", "O 0.030 -0.385 1.844", "C 1.241 -0.366 2.373", "C 2.405 -0.886 1.592", "O 1.327 0.105 3.510", "O 0.595 1.900 -0.142", "O -1.532 2.121 1.288", "O -0.783 1.938 3.746", "H -3.375 -0.117 0.308", "H -2.788 -1.847 -1.066", "H -1.530 -2.665 0.679", "H -0.730 -2.707 -2.939", "H -0.780 0.233 -4.958", "H -0.577 1.624 -3.010", "H -2.615 0.415 -3.413", "H 2.665 -2.454 -1.524", "H 2.561 -0.075 -1.867", "H 2.547 -1.565 -3.751", "H -0.430 2.769 4.101", "H 2.585 -0.222 0.734", "H 3.292 -0.910 2.234", "H 2.184 -1.884 1.191", "H 0.492 2.199 -1.059", "H 0.493 0.921 -0.173", "H -1.934 1.207 1.028", "H -0.680 2.173 0.723", "H -0.032 1.298 3.772", "H -1.238 2.066 2.271"]}, "run_times": ["search by a learned potential (OrbMol-v2) plus a model of solvation (33 atoms): 831 s on 32 vCPUs (AMD EPYC).", "convergence of saddles, with the descents to their ends, by B3LYP-D4 in C-PCM water, in PySCF, 6 runs (33 atoms): 558 to 2,046 s each on 16 vCPUs (AMD EPYC).", "relaxation of the lowest candidates by B3LYP-D4 in C-PCM water, in PySCF, 5 runs (33 atoms): 75 to 816 s each on 16 vCPUs (AMD EPYC, Intel Xeon).", "vibrations by B3LYP-D4 in C-PCM water, in PySCF, 8 runs (33 atoms): 831 to 1,205 s each on 32 vCPUs (AMD EPYC).", "def2-TZVPD single points in PySCF, in four functionals in SMD water, and in ωB97M-V also in C-PCM and a vacuum, 11 runs (33 atoms): 779 to 1,099 s each on 8 vCPUs (AMD EPYC, Intel Xeon).", "search by a learned potential (OrbMol-v2) plus a model of solvation, 3 runs (15 to 18 atoms): 137 to 634 s each on 16 vCPUs (AMD EPYC).", "relaxation of the lowest candidates by B3LYP-D4 in C-PCM water, in PySCF, 5 runs (8 to 18 atoms): 30 to 278 s each on 4 vCPUs (AMD EPYC, Intel Xeon).", "vibrations by B3LYP-D4 in C-PCM water, in PySCF, 3 runs (15 to 18 atoms): 158 to 214 s each on 16 vCPUs (AMD EPYC, Intel Xeon).", "search by a learned potential (OrbMol-v2) plus a model of solvation, 2 runs (8 to 9 atoms): 22 to 279 s each on 4 vCPUs (AMD EPYC).", "vibrations by B3LYP-D4 in C-PCM water, in PySCF, 2 runs (8 to 9 atoms): 50 to 58 s each on 4 vCPUs (AMD EPYC).", "def2-TZVPD single points in PySCF, in four functionals in SMD water, and in ωB97M-V also in C-PCM and a vacuum, 5 runs (8 to 18 atoms): 44 to 325 s each on 4 vCPUs (AMD EPYC)."]}